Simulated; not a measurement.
{"material": "P4/nmm BiOCl(001) on Fm-3m Ir(100)", "what": "A dielectric film's permittivity, and the inverse capacitance of its ideal interface, calculated in r²SCAN+rVV10", "check_against_measurements": "The interface capacitance from this method failed its check against measurements, so it is only an ideal, abrupt interface's and shouldn't be taken for a real device's. On six measured capacitors it did worse than guessing, being about 60 m²/F too low for two of amorphous Al₂O₃, for which sapphire stood in, and from 7 too low to 9 too high for the others. The permittivities were far better than guessing, but also missed the bars that were set beforehand: the static one through a few crystals with soft modes, and the electronic one narrowly.", "cell": {"method": "Both lattices are from r²SCAN+rVV10 in VASP, and the electrode is strained to fit the film. This is the pair's smallest fit, whose faces needn't be those that would grow. The learned potential PET-MAD, with D3's dispersion, relaxed 32 placings and chose the endings and how the two lie. r²SCAN+rVV10 in our DFT code then relaxed the stack to 0.01 eV/Å, within any symmetry that it nearly had, and with the electrode's last 3 Å held where that potential left it. The DFT runs have no spin. It wasn't searched for unstable modes, and nothing tests whether the two would react.", "film": {"bulk_lattice_lengths_A": [3.893, 3.893, 7.352], "atoms": 30, "thickness_between_outer_atoms_A": 34.6, "plane_at_the_interface_before_relaxing": "1 Cl"}, "electrode": {"bulk_lattice_lengths_A": [3.833, 3.833, 3.833], "atoms": 10, "thickness_between_outer_atoms_A": 7.5, "plane_at_the_interface_before_relaxing": "2 Ir", "strain_in_the_plane": "+1.6% and +1.6%"}, "shortest_distance_across": "2.38 Å, from the electrode's Ir to the film's Cl"}, "with_frozen_ions": {"method": "r²SCAN+rVV10, with electrons and then holes drawn in by a charged sheet over the film. The ions are frozen.", "program": "our DFT code", "no_value": "The gate changed the filling of the film's own levels by more than our limit, which is 2% of the added carriers, with both electrons and holes. That says nothing of a real stack's leakage, since this functional's gaps are too narrow and the levels may belong to the film's cut faces."}, "bulk_crystal": {"method": "The dielectric response of the film's bulk crystal in r²SCAN+rVV10, along the film's normal, at 0 K and in a fixed cell", "program": "our DFT code", "known_error": "Against measurements, the electronic value was 5% too high on average (41 crystals). The static one was a median of 5% off (43), but up to 60% too high where a mode is soft, and over three times too high in rutile.", "pressure_at_this_lattice_GPa": -0.1, "static_permittivity": 11.8, "electronic_permittivity": 4.77}, "structure": {"about": "As relaxed above. The first 30 atoms are the film's.", "cell_in_the_plane_A": [[3.893, 0.0], [0.0, 3.893]], "symbols": "Cl Bi O O Bi Cl Cl Bi O O Bi Cl Cl Bi O O Bi Cl Cl Bi O O Bi Cl Cl Bi O O Bi Cl Ir Ir Ir Ir Ir Ir Ir Ir Ir Ir", "positions_A": "1.95 0.00 50.43; 3.89 1.95 49.06; 3.89 0.00 47.81; 1.95 1.95 47.81; 1.95 0.00 46.56; 0.00 1.95 45.23; 1.95 0.00 43.02; 0.00 1.95 41.69; 0.00 0.00 40.44; 1.95 1.95 40.44; 1.95 0.00 39.19; 0.00 1.95 37.86; 1.95 0.00 35.66; 0.00 1.95 34.33; 0.00 0.00 33.08; 1.95 1.95 33.08; 1.95 0.00 31.83; 0.00 1.95 30.49; 1.95 0.00 28.29; 0.00 1.95 26.97; 0.00 0.00 25.71; 1.95 1.95 25.71; 1.95 0.00 24.46; 0.00 1.95 23.13; 1.95 0.00 20.93; 3.89 1.95 19.60; 0.00 0.00 18.34; 1.95 1.95 18.34; 1.95 0.00 17.09; 0.00 1.95 15.84; 0.00 1.95 6.00; 0.00 0.00 7.79; 0.00 1.95 9.71; 0.00 0.00 11.63; 0.00 1.95 13.46; 1.95 0.00 6.00; 1.95 1.95 7.79; 1.95 0.00 9.71; 1.95 1.95 11.63; 1.95 0.00 13.39"}, "run_times": ["structure search with the learned potential PET-MAD and D3 (40 atoms): 98 s on 16 vCPUs (AMD EPYC).", "r²SCAN+rVV10 relaxation of the stack in our DFT code (40 atoms): 66 s on 16 vCPUs (AMD EPYC).", "r²SCAN+rVV10 gating of the stack with frozen ions in our DFT code, 2 runs (40 atoms): 79 to 80 s each on 16 vCPUs (AMD EPYC).", "r²SCAN+rVV10 dielectric response of the bulk crystal in our DFT code (6 atoms): 39 s on 16 vCPUs (AMD EPYC)."]}